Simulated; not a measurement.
{"title": "P (second layer) + Ge (top layer) → P (top layer) + Ge (second layer), on Si(001)-2×1, with its top layer of Ge", "sort": "direct exchange between the top two layers", "process": "epitaxy on Si from the vapour, or its doping, pretreatment or contamination", "equation": "P (second layer) + Ge (top layer) → P (top layer) + Ge (second layer)", "surface": "Si(001)-2×1, with its top layer of Ge: rows of dimers, eight to a cell. It is clean.", "series": [{"series": "direct exchange between the top two layers, as the dopant changes (crystal: Si; face: (001)-2×1; cover: none; top layers: with its top layer of Ge)", "what_changes": "the dopant", "here": "P"}, {"series": "direct exchange between the top two layers, as the top layers change (dopant: P; crystal: Si; face: (001)-2×1; cover: none)", "what_changes": "the top layers", "here": "with its top layer of Ge"}], "method": {"slab": "The slab has 7 atomic layers, and was built at the bulk's r²SCAN+rVV10 lattice constants. Its lowest two layers are held, as is the underside's ending of H. The top's reconstruction and cover were chosen, and weren't tested against others. For this record DFT relaxed all but the 64 held atoms of the slab's 144 (Ge₁₆Si₉₅PH₃₂), in a periodic cell of 15.37 by 15.37 Å at 90° (2.36 nm²) that is 22.5 Å high.", "dft": "Plane-wave PAW DFT in our DFT code, with a cutoff of 510 eV (around which the plane waves fade out), the single k-point (0.25, 0.25), Gaussian smearing of 0.02 eV and a dipole correction. Structures were converged on r²SCAN+rVV10's own forces, to 0.03 eV/Å unless a doubt says otherwise, by our optimiser, in which a learned potential only chooses the next point. Each energy is then a single point with a search for lower electronic states, magnetic ones included. The values in HSE06-D3(BJ), rev-vdW-DF2 and RPBE are such single points on r²SCAN+rVV10's structures, and not those methods' own minima or saddles. RPBE has no dispersion term, so can put a state that dispersion binds, as it does a large adsorbed molecule, far too high.", "search": "Paths were searched with the potential PET-MAD (PET-MAD-S 1.6, learned from r²SCAN without spin), with D3(BJ) added. It relaxed 32 chains of images to 2 given ends, and found 32 paths, repeats included. DFT's path ran on past the finished exchange, to an end that was little or no lower, and that tail is left out. 7 of the lowest paths were then tried in DFT. The record gives one that runs downhill from the gas if there is one, and otherwise the lowest, preferring those without side reactions. Each saddle has a negative curvature in DFT, and was followed down on both sides. A lower path, or another reaction altogether, may exist.", "zero_point_terms": "They are harmonic, from the vibrations of 7 atoms at and around the reacting bonds, with all the others held. Each is for r²SCAN+rVV10's own states, and needn't suit a method whose value is between others.", "warnings": "The optimiser's points go through the program's interface for dynamics, which can warn of a trajectory's energy whenever the search jumps to an unrelated structure. A real change of electronic state at a given structure shows against its single point, and is then listed as a doubt."}, "known_errors": ["This sort of step hasn't been checked against measurements. Where 17 of our saddles' energies from the gas were set against experiments, mostly for small molecules on silicon and metals, r²SCAN+rVV10 was off by 0.38 eV on average (70% of their mean size), and too low in 16. On the same structures the error was 0.30 eV (55%) in rev-vdW-DF2, 0.28 eV (51%) in RPBE.", "In 94 random steps of this kind, a second search with two to four times the tries found a path more than 0.1 eV lower, or one with no barrier, in 6, where barriers averaged 1.0 eV. Six slower ones hadn't ended, and neither search can find a mechanism that wasn't among its routes.", "On our structures, mostly of non-metals, VASP's single points repeated 133 of r²SCAN+rVV10's barriers to 0.008 eV on average (1% of their mean size), and 159 reaction energies to 0.012 eV (1%). A finer k-mesh moved such values by under 0.01 eV on average (under 1%), and by 0.17 eV at most.", "Energies are electronic ones, extrapolated to no smearing, with no zero-point, thermal or entropy terms and no spin–orbit coupling. They hold for this slab and coverage, and the slab's size wasn't varied for this case."], "reacting_bonds": {"site_and_mechanism": "the two bonded atoms swap places directly, with no adatom or vacancy to help"}, "outcome": "6 saddles were found on the path.", "values": [{"quantity": "barrier", "definition": "The energy of saddle 5 less that of the surface before the step. It's the path's largest rise from a minimum to a later saddle.", "eV": {"r²SCAN+rVV10": 1.93, "HSE06-D3(BJ)": 2.11, "rev-vdW-DF2": 1.67, "RPBE": 1.65}, "agreement": "The slab's 3 methods with dispersion span 0.44 eV, or 23% of r²SCAN+rVV10's value.", "zero_point_term_to_add_eV": {"r²SCAN+rVV10": -0.04}}, {"quantity": "reverse barrier", "definition": "The energy of saddle 5 less that of the path's end. It's the largest such rise on the way back from the path's end.", "eV": {"r²SCAN+rVV10": 2.1, "HSE06-D3(BJ)": 2.22, "rev-vdW-DF2": 1.68, "RPBE": 1.67}, "agreement": "The slab's 3 methods with dispersion span 0.54 eV, or 26% of r²SCAN+rVV10's value.", "zero_point_term_to_add_eV": {"r²SCAN+rVV10": -0.04}}, {"quantity": "reaction energy", "definition": "The energy of the path's end less that of the surface before the step. It's negative where the step releases energy. The product is the minimum in which this path ends, and may not be the lowest.", "eV": {"r²SCAN+rVV10": -0.17, "HSE06-D3(BJ)": -0.12, "rev-vdW-DF2": -0.01, "RPBE": -0.02}, "agreement": "The slab's 3 methods with dispersion agree on the sign, and span 0.16 eV, or 94% of r²SCAN+rVV10's value.", "zero_point_term_to_add_eV": {"r²SCAN+rVV10": 0.01}}], "rate_constants": {"about": "log₁₀ of rates in s⁻¹ over one saddle at one site, by harmonic transition-state theory. Each takes its method's energies, and r²SCAN+rVV10's quantum vibrations of the atoms that the zero-point terms cover, with those under 50 cm⁻¹ raised to that. The spread is that of the methods with dispersion. It isn't the whole error, since tunnelling, other paths, anharmonic motion and the other atoms' entropy are left out. None is given where a barrier is too low for the theory, or from a molecule that the method binds by under 3kT. They haven't been checked against measurements, and aren't rates of growth or etching.", "tables": [{"of": "From the surface before the step over saddle 5.", "rates": [{"celsius": 400, "log10_per_second": {"r²SCAN+rVV10": -1.1, "HSE06-D3(BJ)": -2.4, "rev-vdW-DF2": 0.9, "RPBE": 1.0}, "spread_in_decades": 3.3}, {"celsius": 600, "log10_per_second": {"r²SCAN+rVV10": 2.2, "HSE06-D3(BJ)": 1.2, "rev-vdW-DF2": 3.7, "RPBE": 3.9}, "spread_in_decades": 2.5}, {"celsius": 800, "log10_per_second": {"r²SCAN+rVV10": 4.3, "HSE06-D3(BJ)": 3.5, "rev-vdW-DF2": 5.5, "RPBE": 5.6}, "spread_in_decades": 2.0}, {"celsius": 1000, "log10_per_second": {"r²SCAN+rVV10": 5.7, "HSE06-D3(BJ)": 5.0, "rev-vdW-DF2": 6.7, "RPBE": 6.8}, "spread_in_decades": 1.7}]}, {"of": "Backwards from the path's end over saddle 5.", "rates": [{"celsius": 400, "log10_per_second": {"r²SCAN+rVV10": -2.0, "HSE06-D3(BJ)": -2.9, "rev-vdW-DF2": 1.1, "RPBE": 1.2}, "spread_in_decades": 4.0}, {"celsius": 600, "log10_per_second": {"r²SCAN+rVV10": 1.6, "HSE06-D3(BJ)": 0.9, "rev-vdW-DF2": 4.0, "RPBE": 4.0}, "spread_in_decades": 3.1}, {"celsius": 800, "log10_per_second": {"r²SCAN+rVV10": 3.8, "HSE06-D3(BJ)": 3.2, "rev-vdW-DF2": 5.8, "RPBE": 5.8}, "spread_in_decades": 2.6}, {"celsius": 1000, "log10_per_second": {"r²SCAN+rVV10": 5.4, "HSE06-D3(BJ)": 4.9, "rev-vdW-DF2": 7.0, "RPBE": 7.1}, "spread_in_decades": 2.1}]}]}, "notes": ["HSE06-D3(BJ)'s values are less sure, since the program warned of saddle 5 (gap may close)."], "states": {"about": "All of these are r²SCAN+rVV10's, unless a key names another method. An atom's number is its place in the cell, and a bonded neighbour is any atom within about 1.3 times the sum of the covalent radii, which at a saddle can be a mere contact. Energies count from the surface before the step, with any arriving gas far away. An imaginary wavenumber is from DFT's curvature along a direction that the optimiser's model gave, so its size is a lower limit. Bader's charges are left out where their basins were doubtful, and on a slab with covalent bonds between like atoms, where their signs can mislead. Löwdin's are on another scale, and are too positive by the electrons that their orbitals miss, as their mean shows. Atoms' moments are Hirshfeld's. A slab's gap and edges are those of the whole thin slab at its k-points, surface states and underside included, so they aren't the material's own. Those points omit Γ, so they can overstate even the slab's gap, and serve only to compare states. The dipole is the whole cell's, and is positive where its positive end is on top.", "in_order": [{"state": "the surface before the step", "is": "a minimum", "energy_eV": 0.0, "bonded_neighbours_Å": {"Ge11": "P23 2.39, Si27 2.41, Ge12 2.59", "P23": "Si39 2.28, Si38 2.33, Ge11 2.39, Ge7 2.46"}, "loewdin_charges_e": {"Ge11": 0.04, "P23": 0.04, "mean of all atoms": 0.04}, "moments_muB": {"cell": 1.0, "Ge11": 0.54}, "gap_eV": {"r²SCAN+rVV10": 0.55, "HSE06-D3(BJ)": 0.89}, "band_edges_from_the_vacuum_eV": {"r²SCAN+rVV10": {"highest_filled": -5.04, "lowest_empty": -4.49}, "HSE06-D3(BJ)": {"highest_filled": -5.13, "lowest_empty": -4.24}}, "dipole_e_Å": -0.14}, {"state": "the path's start", "is": "a minimum", "energy_eV": 0.0}, {"state": "saddle 1", "is": "a saddle", "energy_eV": 0.17, "imaginary_wavenumber_per_cm": 172, "bonded_neighbours_Å": {"Ge11": "P23 2.43, Si27 2.45, Ge12 2.69", "P23": "Si39 2.28, Si38 2.31, Ge11 2.43, Ge7 2.46"}, "loewdin_charges_e": {"Ge11": -0.01, "P23": 0.03, "mean of all atoms": 0.04}, "moments_muB": {"cell": 1.0, "Ge12": 0.35, "Ge11": 0.31}, "gap_eV": {"r²SCAN+rVV10": 0.45, "HSE06-D3(BJ)": 0.76}, "dipole_e_Å": -0.13}, {"state": "intermediate 1", "is": "a minimum", "energy_eV": 0.04}, {"state": "saddle 2", "is": "a saddle", "energy_eV": 1.9, "imaginary_wavenumber_per_cm": 78, "bonded_neighbours_Å": {"Ge11": "P23 2.36, Ge12 2.68, Ge7 3.01", "P23": "Si39 2.33, Si38 2.36, Si27 2.48, Ge11 2.36"}, "loewdin_charges_e": {"Ge11": 0.07, "P23": 0.04, "mean of all atoms": 0.04}, "moments_muB": {"cell": 1.0, "Ge7": 0.34, "Ge8": 0.2}, "gap_eV": {"r²SCAN+rVV10": 0.4, "HSE06-D3(BJ)": 0.65}, "dipole_e_Å": -0.11, "other_bonds_since_the_reactants": "Ge7–Ge11 and P23–Si27 formed, and Ge7–P23 and Ge11–Si27 parted"}, {"state": "intermediate 2", "is": "a minimum", "energy_eV": 1.8, "other_bonds_since_the_reactants": "Ge7–Ge11 and P23–Si27 formed, and Ge7–P23 and Ge11–Si27 parted"}, {"state": "saddle 3", "is": "a saddle", "energy_eV": 1.77, "imaginary_wavenumber_per_cm": 31, "bonded_neighbours_Å": {"Ge11": "P23 2.38, Ge7 2.62, Ge12 2.83", "P23": "Si39 2.36, Si38 2.37, Si27 2.47, Ge11 2.38"}, "loewdin_charges_e": {"Ge11": 0.08, "P23": 0.02, "mean of all atoms": 0.04}, "moments_muB": {"cell": 1.0, "Ge12": 0.42, "Ge11": 0.27}, "gap_eV": {"r²SCAN+rVV10": 0.53, "HSE06-D3(BJ)": 0.8}, "dipole_e_Å": -0.14, "other_bonds_since_the_reactants": "Ge7–Ge11 and P23–Si27 formed, and Ge7–P23 and Ge11–Si27 parted"}, {"state": "intermediate 3", "is": "a minimum", "energy_eV": 1.73, "other_bonds_since_the_reactants": "Ge7–Ge11 and P23–Si27 formed, and Ge7–P23 and Ge11–Si27 parted"}, {"state": "saddle 4", "is": "a saddle", "energy_eV": 1.75, "imaginary_wavenumber_per_cm": 79, "bonded_neighbours_Å": {"Ge11": "P23 2.36, Ge7 2.57, Ge12 2.73", "P23": "Ge11 2.36, Si38 2.37, Si39 2.37, Si27 2.48"}, "loewdin_charges_e": {"Ge11": 0.15, "P23": 0.0, "mean of all atoms": 0.04}, "moments_muB": {"cell": 1.0, "Ge11": 0.32, "Ge12": 0.13}, "gap_eV": {"r²SCAN+rVV10": 0.34, "HSE06-D3(BJ)": 0.56}, "dipole_e_Å": -0.15, "other_bonds_since_the_reactants": "Ge7–Ge11 and P23–Si27 formed, and Ge7–P23 and Ge11–Si27 parted"}, {"state": "intermediate 4", "is": "a minimum", "energy_eV": 1.65, "other_bonds_since_the_reactants": "Ge7–Ge11, Ge8–Ge11, Ge11–Si24 and P23–Si27 formed, and Ge7–P23 and Ge11–Si27 parted"}, {"state": "saddle 5", "is": "a saddle", "energy_eV": 1.93, "imaginary_wavenumber_per_cm": 122, "bonded_neighbours_Å": {"Ge11": "P23 2.26, Ge7 2.51, Ge12 2.64, Si39 2.62, Si24 2.86", "P23": "Ge11 2.26, Si38 2.35, Si27 2.36, Si39 2.77"}, "loewdin_charges_e": {"Ge11": 0.17, "P23": -0.01, "mean of all atoms": 0.04}, "moments_muB": {"cell": 1.0, "Ge8": 0.17, "P23": 0.13}, "gap_eV": {"r²SCAN+rVV10": 0.21, "HSE06-D3(BJ)": 0.43}, "dipole_e_Å": -0.13, "other_bonds_since_the_reactants": "Ge7–Ge11, Ge11–Si24, Ge11–Si39 and P23–Si27 formed, and Ge7–P23 and Ge11–Si27 parted"}, {"state": "intermediate 5", "is": "a minimum", "energy_eV": 1.38, "other_bonds_since_the_reactants": "Ge7–Ge11, Ge11–Si39 and P23–Si27 formed, and Ge7–P23, Ge11–Si27 and P23–Si39 parted"}, {"state": "saddle 6", "is": "a saddle", "energy_eV": 1.77, "imaginary_wavenumber_per_cm": 161, "bonded_neighbours_Å": {"Ge11": "P23 2.26, Si39 2.36, Si38 2.84, Ge7 2.48", "P23": "Ge11 2.26, Si27 2.31, Si38 2.49"}, "loewdin_charges_e": {"Ge11": 0.17, "P23": -0.05, "mean of all atoms": 0.04}, "moments_muB": {"cell": 1.0, "Ge12": 0.36, "Ge16": 0.13}, "gap_eV": {"r²SCAN+rVV10": 0.21, "HSE06-D3(BJ)": 0.37}, "dipole_e_Å": -0.12, "other_bonds_since_the_reactants": "Ge7–Ge11, Ge11–Si38, Ge11–Si39 and P23–Si27 formed, and Ge7–P23, Ge11–Ge12, Ge11–Si27 and P23–Si39 parted"}, {"state": "the path's end", "is": "a minimum", "energy_eV": -0.17, "bonded_neighbours_Å": {"Ge11": "Si39 2.38, Si38 2.42, P23 2.38, Ge7 2.53", "P23": "Si27 2.30, Ge11 2.38, Ge12 2.39"}, "loewdin_charges_e": {"Ge11": 0.04, "P23": -0.12, "mean of all atoms": 0.04}, "moments_muB": {"cell": 1.0, "Ge12": 0.5}, "gap_eV": {"r²SCAN+rVV10": 0.73, "HSE06-D3(BJ)": 1.06}, "dipole_e_Å": -0.12, "other_bonds_since_the_reactants": "Ge7–Ge11, Ge11–Si38, Ge11–Si39, Ge12–P23 and P23–Si27 formed, and Ge7–P23, Ge11–Ge12, Ge11–Si27, P23–Si38 and P23–Si39 parted"}]}, "structures": {"about": "Positions in Å of the reacting groups and the atoms that hold them, with the vacuum along +z. The slab is periodic in its plane, so two bonded atoms may be printed a cell apart. The minima and saddles are r²SCAN+rVV10's.", "the path's start": "Ge7 8.16 3.96 15.30; Ge11 8.40 7.69 14.96; Ge12 10.95 7.63 15.43; P23 7.80 5.76 13.67; Si24 11.42 5.88 13.78; Si27 7.75 9.70 13.79; Si38 5.80 5.78 12.49; Si39 9.59 5.77 12.27", "saddle 1": "Ge7 8.14 3.96 15.28; Ge11 8.13 7.62 15.22; Ge12 10.81 7.67 15.30; P23 7.76 5.78 13.68; Si24 11.43 5.88 13.78; Si27 7.75 9.59 13.81; Si38 5.79 5.77 12.47; Si39 9.57 5.79 12.29", "saddle 2": "Ge7 8.37 3.98 15.29; Ge11 8.36 6.95 15.77; Ge12 10.96 7.55 15.44; P23 7.78 6.65 13.50; Si24 11.46 5.87 13.79; Si27 7.77 9.12 13.61; Si38 5.79 5.88 12.49; Si39 9.62 5.89 12.29", "saddle 3": "Ge7 8.54 3.65 15.68; Ge11 8.31 6.26 15.83; Ge12 10.80 7.52 15.36; P23 7.74 6.73 13.57; Si24 11.50 5.82 13.83; Si27 7.72 9.20 13.55; Si38 5.80 5.91 12.49; Si39 9.59 5.90 12.37", "saddle 4": "Ge7 8.59 3.54 15.86; Ge11 8.78 6.08 15.55; Ge12 11.11 7.49 15.55; P23 7.74 6.75 13.54; Si24 11.48 5.83 13.83; Si27 7.73 9.24 13.55; Si38 5.79 5.90 12.49; Si39 9.60 5.92 12.33", "saddle 5": "Ge7 8.69 3.65 15.69; Ge11 9.00 6.02 14.93; Ge12 11.16 7.43 15.53; P23 7.50 7.07 13.61; Si24 11.62 5.75 13.81; Si27 7.63 9.42 13.60; Si38 5.74 5.98 12.49; Si39 9.63 5.78 12.40", "saddle 6": "Ge7 8.36 3.66 15.56; Ge11 8.15 5.60 14.03; Ge12 10.66 7.54 15.14; P23 6.79 7.36 14.44; Si24 11.60 5.78 13.81; Si27 7.62 9.38 13.68; Si38 5.71 6.03 12.63; Si39 9.75 5.77 12.30", "the path's end": "Ge7 8.16 3.88 15.44; Ge11 7.79 5.77 13.80; Ge12 10.60 7.70 14.95; P23 8.22 7.73 15.08; Si24 11.42 5.78 13.74; Si27 7.82 9.58 13.79; Si38 5.74 5.79 12.52; Si39 9.59 5.77 12.25"}, "run_times": ["r²SCAN+rVV10 relaxation in our DFT code, with the learned potential PET-MAD choosing the steps, 5 runs (144 atoms): 202 to 561 s each on 16 vCPUs (AMD EPYC).", "r²SCAN+rVV10 single point in our DFT code, with a search for lower electronic states, 18 runs (144 atoms): 117 to 837 s each on 16 vCPUs (AMD EPYC, Intel Xeon).", "search for the step's paths with the learned potential PET-MAD and D3(BJ) (144 atoms): 2,972 s on 16 vCPUs (Intel Xeon).", "r²SCAN+rVV10 search for saddles and their ends in our DFT code, with the learned potential PET-MAD choosing the steps (144 atoms): 18,340 s on 16 vCPUs (AMD EPYC).", "rev-vdW-DF2 single point in our DFT code, with a search for lower electronic states (144 atoms): 136 s on 16 vCPUs (AMD EPYC).", "RPBE single point in our DFT code, with a search for lower electronic states (144 atoms): 127 s on 16 vCPUs (AMD EPYC).", "HSE06-D3(BJ) single point in our DFT code, with a search for lower electronic states (144 atoms): 21 s on one H200.", "rev-vdW-DF2 single points on 7 structures in our DFT code, with a search for lower electronic states (144 atoms): 1,228 s on 16 vCPUs (AMD EPYC).", "RPBE single points on 7 structures in our DFT code, with a search for lower electronic states (144 atoms): 1,000 s on 16 vCPUs (AMD EPYC).", "HSE06-D3(BJ) single points on 7 structures in our DFT code, with a search for lower electronic states (144 atoms): 155 s on one H200.", "r²SCAN+rVV10 force constants by finite differences in our DFT code, 8 runs (144 atoms): 1,218 to 1,714 s each on 16 vCPUs (AMD EPYC, Intel Xeon)."]}